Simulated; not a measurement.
{"formula": "Au6Zn8Ge", "space_group": "R-3", "property": "Mössbauer parameters", "of": {"nucleus": "197Au"}, "method": {"name": "r²SCAN", "program": "dft", "known_error": "Those of linear gold(I) were 11 to 38% too small, and those of square-planar gold(III) up to 1.9 mm/s off, most of all where the measured one is near zero."}, "notes": ["Spin–orbit coupling is left out, which can move the gradients at and beside Au. In our tests it moved some heavy elements' by next to nothing, and Bi's in Bi₂Se₃ by over half.", "The line was fitted to shifts from −1.47 to +2.45 mm/s, so one outside that range may be further off."], "values": {"sites": {"Au": {"isomer_shift_mm_per_s": null, "quadrupole_splitting_mm_per_s": -0.69, "Vzz_1e21_V_per_m2": -6.02, "asymmetry": 0.7, "Vzz_axis": "at 20° to its shortest bond (to Zn)"}}}, "structure": {"cell": {"a": 7.461, "c": 16.205}, "sites": [["Au", "18f", 0.0012, 0.3362, 0.0566], ["Zn", "6c", 0, 0, 0.3319], ["Zn", "18f", 0.0019, 0.3392, 0.8803], ["Ge", "3a", 0, 0, 0]], "relaxed_in": "r²SCAN", "starting_structure": "a calculated one from the Alexandria database"}, "ground_state": {"method": "r²SCAN", "program": "dft", "energy_above_hull_meV_per_atom": 44, "magnetic_order": "none"}, "notes_on_the_results": {"notes": ["The parameters are for atoms at rest. Velocities are for the γ ray of 77.3 keV. The splitting has the sign of eQVzz, for the ground level's tabulated quadrupole moment Q of +547 mb (Stone, IAEA, INDC(NDS)-0833, 2021).", "At Au the isomer shift comes out as +3.54 mm/s.", "At Au, a coarser mesh of k-points changes the quadrupole splitting by 0.04 mm/s.", "By Löwdin's projections in the DFT code, Au's d orbitals hold 9.75 electrons, and dxy + dx²−y² − (dxz + dyz)/2 − dz² is −0.01, with z along the axis of Vzz. These counts move charge from anions to cations, so they compare only between sites with like neighbours, and to about 0.03 electron. A positive imbalance makes Vzz more positive, but uneven p orbitals, which aren't counted, often outweigh it.", "The isomer shift is against a source in Pt, from the density at the nucleus by a straight line that is fitted to the measured shifts of 12 sites. It misses those by nearly a fifth of their range, so the shift isn't given as a value."]}, "run_times": {"this_property": ["r²SCAN single point with electric field gradients (15 atoms, 9×9×9 k-mesh): 74 s on 4 vCPUs (Intel Xeon).", "r²SCAN single point with electric field gradients on a coarser k-mesh as a check (15 atoms, 7×7×7 k-mesh): 33 s on 4 vCPUs (Intel Xeon).", "r²SCAN single point (15 atoms, 7×7×7 k-mesh): 21 s on 16 vCPUs (Intel Xeon).", "Together these used 13 vCPU-minutes."]}}